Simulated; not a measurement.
{"formula": "Mg2MoRh5B2", "space_group": "P4/mbm", "property": "electric field gradients and quadrupole couplings", "method": {"name": "r²SCAN", "program": "dft", "known_error": "In our tests on 74 crystals, 83 quadrupole couplings of various elements lay typically 10% from the measured ones, and within 25% four times in five, though small ones can be far off."}, "notes": ["The gradients are for atoms at rest. Vzz is the tensor's principal value of largest size. A coupling is the size of eQVzz/h, for the isotope's tabulated quadrupole moment Q (Stone, IAEA, INDC(NDS)-0833, 2021). A site's number counts its element's sites in the structure's order."], "caution": "Some of these results are doubtful; see the notes after them.", "values": {"sites": {"Mg": {"Vzz_1e21_V_per_m2": -0.22, "asymmetry": 0.11, "isotope": "25Mg", "quadrupole_coupling_size_MHz": 1.05, "highest_NQR_line_MHz": 0.315}, "Mo": {"Vzz_1e21_V_per_m2": -10.2, "asymmetry": 0.0, "isotope": "95Mo", "quadrupole_coupling_size_MHz": 5.45, "highest_NQR_line_MHz": 1.64}, "Rh1": {"Vzz_1e21_V_per_m2": -3.97, "asymmetry": 0.54}, "Rh2": {"Vzz_1e21_V_per_m2": null}, "B": {"Vzz_1e21_V_per_m2": 0.18, "asymmetry": 0.45, "Vzz_axis": "at right angles to c", "isotope": "11B", "quadrupole_coupling_size_MHz": 0.18, "highest_NQR_line_MHz": 0.093}}}, "structure": {"cell": {"a": 9.54, "c": 2.884}, "sites": [["Mg", "4g", 0.1776, 0.6776, 0], ["Mo", "2a", 0, 0, 0], ["Rh", "2c", 0, 0.5, 0.5], ["Rh", "8j", 0.0712, 0.2211, 0.5], ["B", "4g", 0.3787, 0.8787, 0]], "relaxed_in": "r²SCAN", "starting_structure": "a calculated one from the Alexandria database"}, "ground_state": {"method": "r²SCAN", "program": "dft", "energy_above_hull_meV_per_atom": 51, "magnetic_order": "none"}, "notes_on_the_results": {"notes": ["In 10²¹ V/m², Vzz comes out as −1.16 (asymmetry 0.53) at Rh2. That isn't given as a value, since it changes much with the k-points.", "At B, a coarser mesh of k-points changes the gradient by 8%.", "By Löwdin's projections, B's p orbital along the axis of Vzz holds 0.89 electrons, and the two across it 0.87 each on average. These counts move charge from anions to cations, so they compare only between sites with like neighbours, and to about 0.03 electron. In our tests an imbalance of under 0.2 electron followed the gradient poorly.", "At Mg, Mo and Rh1, a coarser mesh of k-points may change the gradient by up to a quarter, or by 0.04 × 10²¹ V/m² where it is small."]}, "run_times": {"this_property": ["r²SCAN single point with electric field gradients, 2 runs (20 atoms): 11 s (700 k-points) and 21 s (324 k-points) on 16 vCPUs.", "r²SCAN single point (20 atoms, 324 k-points): 26 s on 16 vCPUs (Intel Xeon).", "Together these used 15 vCPU-minutes."]}}